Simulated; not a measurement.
{"formula": "Be2SnSiP4", "space_group": "I-4", "property": "band gap under pressure", "method": {"name": "r²SCAN, from cells of slightly less and more volume with the shape and atoms relaxed, at 0 K", "program": "dft", "known_error": "In our tests of r²SCAN on nine mostly stiff crystals without moments, the gap's dE/d ln V was on average 1.0 eV from the measured one and its dE/dP 7 meV per GPa, though a soft crystal's error per GPa can be many times that."}, "notes": ["The slopes leave out spin–orbit coupling, which can change them.", "The remaining notes are on the crystal's structure and ground state.", "The gap in r²SCAN is typically 20 to 30% too narrow, by our tests."], "values": {"gap_slope_with_pressure_meV_per_GPa": -17.4, "gap_slope_with_log_volume_eV": 1.53, "least_direct_gap_slope_with_log_volume_eV": 2.12, "hydrostatic_bulk_modulus_GPa": 88.1}, "structure": {"cell": {"a": 5.262, "c": 10.539}, "sites": [["Be", "2a", 0, 0, 0], ["Be", "2c", 0, 0.5, 0.25], ["Sn", "2b", 0, 0, 0.5], ["Si", "2d", 0, 0.5, 0.75], ["P", "8g", 0.2187, 0.2283, 0.1327]], "relaxed_in": "r²SCAN", "starting_structure": "a calculated one from the Open Quantum Materials Database"}, "ground_state": {"method": "r²SCAN", "program": "dft", "energy_above_hull_meV_per_atom": 18, "band_gap_eV": 1.17, "band_gap_with_spin_orbit_eV": 1.15, "magnetic_order": "none"}, "notes_on_the_results": {"notes": ["With 2% less and more volume (steps of 0.02 in ln V), and the shape and atoms relaxed, the pressure changes by +1.83 and −1.69 GPa, which is a bulk modulus of 88.1 GPa. Each 1% of volume changes a by 0.34% and c by 0.33%.", "The r²SCAN gap changes by −32 meV when squeezed and by +29 meV when stretched, so dE/d ln V is 1.53 eV and dE/dP is −17.4 meV per GPa.", "The least direct gap changes by −43 meV when squeezed and by +42 meV when stretched, so its dE/d ln V is 2.12 eV and its dE/dP is −24.1 meV per GPa."]}, "run_times": {"this_property": ["r²SCAN relaxation in a fixed cell, 5 runs (8 atoms, 245 k-points): from 5 s (1 step) to 10 s (3 steps) on 16 vCPUs (AMD EPYC), summing to 40 s.", "r²SCAN single point with band energies, 3 runs (8 atoms, 75 k-points, bands at 25 k-points): 11 s each on 4 vCPUs (AMD EPYC), summing to 33 s.", "Together these used 13 vCPU-minutes."]}}